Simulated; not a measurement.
{"formula": "CsAgHfS3", "space_group": "P2_1/m", "property": "relaxed structure and formation energy", "method": {"name": "r²SCAN+rVV10", "program": "dft"}, "notes": ["A learned potential took the relaxation's first steps, and DFT finished it. No distortion of lower symmetry was looked for, except any that an order of spins or orbitals brings, so the crystal may be unstable against one.", "The values with spin–orbit coupling rest on a further run, with no atom moved. All the others leave it out.", "The hull is built from a list of measured and predicted phases of these elements, in the same method. Most of those were relaxed by a learned potential and then loosely by DFT, which in a few left the potential's cell as it was.", "In our tests the cohesive energies of 22 transition metals missed by 0.4 eV per atom on average, and a compound carries its elements' errors in proportion.", "A label such as S1 counts that element's sites, in the structure's order.", "The formation energy is relative to bcc Cs, fcc Ag, hcp Hf and orthorhombic S₈.", "Our list of phases has no other structure of this formula, so none was compared.", "r²SCAN+rVV10 puts Cu's and Ag's filled d levels too high, so such a compound's gap is typically 0.6 to 1.1 eV too narrow, and can close."], "structure": {"cell": {"a": 8.712, "b": 3.835, "c": 9.879, "beta": 112.92}, "sites": [["Cs", "2e", 0.2464, 0.25, 0.274], ["Ag", "2e", 0.0675, 0.25, 0.6082], ["Hf", "2e", 0.6839, 0.25, 0.1525], ["S", "2e", 0.1316, 0.25, 0.8766], ["S", "2e", 0.5256, 0.25, 0.8689], ["S", "2e", 0.7474, 0.25, 0.4217]], "relaxed_in": "r²SCAN+rVV10", "before_relaxation": {"source": "a calculated one from the Open Quantum Materials Database", "space_group": "P2_1/m", "cell": {"a": 8.812, "b": 3.872, "c": 10.077, "beta": 113.59}, "sites": [["Cs", "2e", 0.2472, 0.25, 0.2743], ["Ag", "2e", 0.0717, 0.25, 0.6085], ["Hf", "2e", 0.6824, 0.25, 0.1542], ["S", "2e", 0.1346, 0.25, 0.873], ["S", "2e", 0.527, 0.25, 0.8721], ["S", "2e", 0.7462, 0.25, 0.4202]]}}, "values": {"formation_energy_eV_per_atom": -1.403, "energy_above_hull_meV_per_atom": 0, "cohesive_energy_eV_per_atom": 4.71, "band_gap_eV": 1.23, "gap_is_direct": false, "least_direct_gap_eV": 1.3, "density_g_per_cm3": 5.63, "volume_Å3_per_atom": 25.33, "magnetic_order": "none", "formation_energy_with_spin_orbit_eV_per_atom": -1.401, "band_gap_with_spin_orbit_eV": 1.22, "least_direct_gap_with_spin_orbit_eV": 1.29, "dimensions_of_bonding": 3, "is_polar": false, "nearest_neighbours_Å": {"Ag–S": 2.49, "Hf–S": 2.5, "Cs–S": 3.44}, "neighbours": {"Cs": "8 S at 3.44 to 4.03 Å, 2 Cs at 3.84 Å and 2 Ag at 3.87 Å", "Ag": "4 S (1 at 2.49, 2 at 2.60 and 1 at 2.68 Å), 2 Ag at 2.77 Å and 2 Hf at 3.16 Å [AgS₄ tetrahedron, angles 95 to 118°]", "Hf": "6 S (1 at 2.50, 2 at 2.59 and 3 at 2.60 Å) and 2 Ag at 3.16 Å [HfS₆ octahedron, angles 81 to 103°]", "S1": "1 Ag at 2.49 Å, 2 Hf at 2.59 Å and 3 Cs (2 at 3.59 and 1 at 3.65 Å)", "S2": "3 Hf at 2.60 Å and 2 Cs at 3.44 Å", "S3": "1 Hf at 2.50 Å, 3 Ag (2 at 2.60 and 1 at 2.68 Å) and 3 Cs (2 at 3.55 and 1 at 4.03 Å)"}, "shortest_distances_of_other_pairs_Å": {"Hf–Hf": 3.84}, "lowest_mixture_of_other_formulas": [{"formula": "Cs2Ag2HfS4", "space_group": "C222", "share_of_atoms": 0.75, "formation_energy_eV_per_atom": -1.234, "structure_is_from": "OQMD"}, {"formula": "HfS2", "space_group": "P-3m1", "share_of_atoms": 0.25, "formation_energy_eV_per_atom": -1.806, "structure_is_from": "the Materials Project"}], "energy_above_that_mixture_meV_per_atom": -26}, "notes_on_the_results": {"notes": ["Through its 4 S, Ag shares edges with 2 Ag and 2 Hf, and corners with 2 Ag (Ag–S–Ag 95°) and 1 Hf. Through its 6 S, Hf shares edges with 2 Ag and 4 Hf, and a corner with 1 Ag. That count leaves out Cs.", "The relaxed crystal is itself among the listed phases, one from OQMD.", "No moments survive from a start with parallel spins.", "The band gap is indirect, from Γ to the zone-boundary point k = (0, 0, 0.5). The least direct gap lies at Γ. Here k is in the reciprocal axes of the conventional cell."], "on_the_method": {"known_error": "On compounds with a large volume per atom in our tests, it missed measured formation enthalpies by 0.06 eV per atom and volumes by 1.7% on average. Its competing phases and elements may have used any of our builds. Put on one zero, their energies agreed within 0.13 meV per atom in nine of ten, but about one magnetic run in fifty ended in another state."}}, "run_times": {"relaxation_and_ground_state": ["The learned potential PET-MAD, first guess at the structure, which DFT may not use (12 atoms): 11 s on 4 vCPUs (AMD EPYC).", "r²SCAN+rVV10 single point, 2 runs (12 atoms): 12 s (24 k-points) and 52 s (32 k-points, spin-polarised) on 4 vCPUs (Intel Xeon).", "r²SCAN+rVV10 single point (12 atoms, 120 k-points): 7 s on 16 vCPUs (Intel Xeon).", "r²SCAN+rVV10 relaxation (12 atoms, 32 k-points, 6 steps): 6 s on 16 vCPUs (AMD EPYC).", "r²SCAN+rVV10 single point with band energies (12 atoms, 36 k-points, bands at 86 k-points): 29 s on 16 vCPUs (Intel Xeon).", "r²SCAN+rVV10 single point with band energies (12 atoms, 36 k-points, bands at 21 k-points): 17 s on 4 vCPUs (Intel Xeon).", "r²SCAN+rVV10+SOC single point with band energies (12 atoms, 24 k-points, bands at 11 k-points): 15 s on 16 vCPUs (Intel Xeon).", "Together these used 21 vCPU-minutes."]}}